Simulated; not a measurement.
{"formula": "Np2Se5", "space_group": "P4_2/nmc", "property": "phonon spectrum", "method": {"name": "harmonic phonons by finite displacements in r²SCAN", "program": "The DFT code for the forces and phonopy 4.13 for the interpolation, with our own scripts for the force constants and sums", "known_error": "In our tests on crystals that r²SCAN makes magnetic metals, the highest optical frequency at Γ, without any longitudinal shift, was typically 4% from the measured one and at worst 19% (12 crystals), but it gave a stable ferromagnet (hcp Co) a large imaginary mode in two programs."}, "notes": ["The force constants are from frozen waves at 6 distinct wavevectors, on a superlattice that is at least 10 Å across. The softest waves were calculated again with more k-points.", "The electrons are smeared by 0.15 eV, which weakens any anomaly that comes from the Fermi surface.", "The sums over the modes are given whether or not the crystal survives to each temperature, and leave out anharmonicity, thermal expansion, the electrons' part and the spins' part.", "The k-points can move a metal's low modes far: in our tests a denser mesh raised one by half in one metal, and made a large imaginary one real in another.", "An instability that the Fermi surface causes between the calculated wavevectors could be missed, as could a weak one to a uniform strain.", "The Debye temperature is that of a Debye spectrum with the same mean frequency, and can lie far from the usual one, which rests on the sound waves.", "The dispersion's lines are in the reciprocal axes of the conventional cell, and run from Γ up to the wave that doubles the primitive cell. A point with * is interpolated, which is least sure for the lowest branches, and can make a real mode imaginary.", "The vibrations are calculated without spin–orbit coupling, which can shift them with such heavy atoms.", "We haven't tested the vibrations of any compound of Np, Pu, Am or Cm against measurement.", "The remaining notes are on the crystal's structure and ground state.", "A partly filled 5f shell has several states in r²SCAN, and a calculation can end in one that is up to 0.1 eV per atom above the lowest, with another gap and another ranking of the magnetic orders.", "The ground state's moments on neptunium are the spins alone, without the orbital moments that spin–orbit coupling brings. The real moments on neptunium, and their order, may be quite different, or they may vanish.", "r²SCAN puts the filled 5f levels of neptunium too high and the empty ones too low, which can close a gap, and then makes its magnetic order unreliable.", "r²SCAN can give a metal moments that are too large, or that the real one lacks, and can choose the wrong order."], "caution": "The crystal's structure or ground state is in some doubt; see the notes after the results.", "values": {"has_imaginary_modes": false, "highest_frequency_cm-1": 177, "optical_frequencies_at_gamma_cm-1": [40, 40, 56, 56, 68, 68, 69, 72, 83, 83, 90, 95, 96, 96, 109, 109, 111, 119, 120, 120, 125, 129, 132, 132, 139, 139, 141, 153, 154, 154, 154, 164, 168, 168, 169, 169, 169, 173, 173], "frequencies_at_zone_boundary_cm-1": {"Z": [19, 19, 30, 30, 47, 47, 56, 56, 70, 70, 81, 81, 81, 81, 98, 98, 102, 102, 108, 108, 120, 120, 124, 124, 131, 131, 135, 135, 140, 140, 154, 154, 154, 154, 166, 166, 170, 170, 171, 171, 171, 171], "A": [45, 45, 65, 65, 65, 65, 73, 73, 75, 75, 89, 89, 92, 92, 101, 101, 101, 101, 120, 120, 120, 120, 128, 128, 132, 132, 132, 132, 135, 135, 154, 154, 154, 154, 156, 156, 158, 158, 168, 168, 168, 168], "X": [48, 48, 50, 50, 56, 56, 65, 65, 82, 82, 84, 84, 89, 89, 102, 102, 107, 107, 115, 115, 125, 125, 125, 125, 130, 130, 134, 134, 146, 146, 148, 148, 154, 154, 157, 157, 159, 159, 169, 169, 177, 177], "M": [49, 49, 57, 57, 72, 72, 72, 72, 76, 76, 84, 84, 95, 95, 98, 98, 109, 109, 116, 116, 123, 123, 125, 125, 127, 127, 137, 137, 138, 138, 153, 153, 156, 156, 157, 157, 157, 157, 166, 166, 168, 168], "R": [50, 50, 54, 54, 57, 57, 61, 61, 80, 80, 85, 85, 90, 90, 101, 101, 107, 107, 115, 115, 124, 124, 125, 125, 130, 130, 135, 135, 147, 147, 148, 148, 153, 153, 156, 156, 159, 159, 169, 169, 177, 177]}, "dispersion_cm-1": {"(ζ, 0, 0)": {"ζ = 0": [0, 0, 0, 40, 40, 56, 56, 68, 68, 69, 72, 83, 83, 90, 95, 96, 96, 109, 109, 111, 119, 119, 120, 125, 129, 132, 132, 139, 139, 141, 153, 154, 154, 154, 164, 168, 169, 169, 169, 169, 173, 173], "ζ = 1/4*": [26, 27, 47, 56, 57, 57, 59, 64, 67, 76, 77, 81, 87, 93, 100, 105, 105, 107, 112, 113, 114, 117, 120, 124, 126, 133, 136, 138, 139, 145, 151, 151, 153, 155, 162, 163, 163, 165, 170, 171, 174, 175], "ζ = 1/2": [48, 48, 50, 50, 56, 56, 65, 65, 82, 82, 84, 84, 89, 89, 102, 102, 107, 107, 115, 115, 125, 125, 125, 125, 130, 130, 134, 134, 146, 146, 148, 148, 154, 154, 157, 157, 159, 159, 169, 169, 177, 177]}, "(ζ, ζ, 0)": {"ζ = 0": [0, 0, 0, 40, 40, 56, 56, 68, 68, 69, 72, 83, 83, 90, 95, 96, 96, 109, 109, 111, 119, 119, 120, 125, 129, 132, 132, 139, 139, 141, 153, 154, 154, 154, 164, 168, 169, 169, 169, 169, 173, 173], "ζ = 1/4*": [35, 48, 55, 58, 63, 63, 68, 69, 70, 75, 78, 85, 91, 99, 102, 104, 107, 108, 108, 111, 111, 118, 122, 122, 125, 133, 135, 135, 138, 143, 150, 154, 154, 155, 158, 162, 162, 163, 169, 171, 173, 174], "ζ = 1/2": [49, 49, 57, 57, 72, 72, 72, 72, 76, 76, 84, 84, 95, 95, 98, 98, 109, 109, 116, 116, 123, 123, 125, 125, 127, 127, 137, 137, 138, 138, 153, 153, 156, 156, 157, 157, 157, 157, 166, 166, 168, 168]}, "(0, 0, ζ)": {"ζ = 0": [0, 0, 0, 40, 40, 56, 56, 68, 68, 69, 72, 83, 83, 90, 95, 96, 96, 109, 109, 111, 119, 119, 120, 125, 129, 132, 132, 139, 139, 141, 153, 154, 154, 154, 164, 168, 169, 169, 169, 169, 173, 173], "ζ = 1/4*": [11, 11, 25, 36, 36, 56, 56, 63, 69, 69, 75, 82, 82, 87, 97, 97, 97, 107, 108, 108, 119, 120, 122, 125, 131, 132, 132, 139, 139, 140, 153, 154, 154, 154, 164, 167, 169, 170, 170, 170, 172, 172], "ζ = 1/2": [19, 19, 30, 30, 47, 47, 56, 56, 70, 70, 81, 81, 81, 81, 98, 98, 102, 102, 108, 108, 120, 120, 124, 124, 131, 131, 135, 135, 140, 140, 154, 154, 154, 154, 166, 166, 170, 170, 171, 171, 171, 171]}}, "density_of_states": {"bin_width_cm-1": 10, "percent_of_modes": [0, 0, 1, 1, 3, 7, 7, 5, 7, 5, 9, 6, 10, 9, 3, 13, 9, 6]}, "mean_frequency_cm-1": 115, "mean_frequency_by_element_cm-1": {"Np": 77, "Se": 130}, "debye_temperature_of_the_mean_frequency_K": 220, "widest_gap_cm-1": 0, "zero_point_energy_meV_per_atom": 21.3, "vibrational_free_energy_meV_per_atom": {"50 K": 20, "100 K": 14, "200 K": -12, "298 K": -50, "600 K": -212, "1000 K": -485}, "vibrational_entropy_J_per_K_mol_atoms": {"50 K": 6.2, "100 K": 17.2, "200 K": 32.4, "298 K": 42.0, "600 K": 59.2, "1000 K": 71.8}, "isochoric_heat_capacity_J_per_K_mol_atoms": {"50 K": 11.4, "100 K": 19.7, "200 K": 23.4, "298 K": 24.2, "600 K": 24.8, "1000 K": 24.9}, "isochoric_specific_heat_at_298_K_J_per_g_K": 0.195, "mean_on_site_force_constant_N_per_m": {"Np": 94, "Se": 83}, "rms_displacement_along_one_axis_at_298_K_Å": {"Np": 0.09, "Se": 0.094}, "rms_displacement_along_one_axis_at_0_K_Å": {"Np": 0.033, "Se": 0.043}, "rms_displacement_by_axis_at_298_K_Å": {"Np": {"c": 0.09, "perpendicular to c": 0.089}, "Se": {"c": 0.1, "perpendicular to c": 0.091}}}, "structure": {"origin_choice": 2, "cell": {"a": 5.489, "c": 10.925}, "sites": [["Np", "4d", 0.25, 0.25, 0.1493], ["Se", "2a", 0.75, 0.25, 0.75], ["Se", "8g", 0.25, 0.508, 0.8969]], "relaxed_in": "r²SCAN", "starting_structure": "a measured one from the Crystallography Open Database"}, "ground_state": {"method": "r²SCAN", "program": "dft", "energy_above_hull_meV_per_atom": 13, "magnetic_order": "ferromagnetic", "kind_of_order_is_decided_in_this_method": false}, "notes_on_the_results": {"notes": ["The zone's boundary is listed only where a wave doubles the cell. The softest mode there has 54% of its kinetic energy on Np and 46% on Se, and moves the atoms mostly perpendicular to c.", "The spectrum has no gap wider than 6 cm⁻¹.", "The forces are those of its calculated ferromagnetic order at 0 K.", "The remaining notes are on the crystal's structure and ground state.", "The magnetic order is undecided, since the states that were compared may fill their orbitals differently."]}, "run_times": {"this_property": ["r²SCAN single point, 10 runs (14 atoms, spin-polarised): from 2.3 min to 46 min (both of those: 512 k-points) on 16 vCPUs (Intel Xeon), summing to 4.0 h.", "r²SCAN single point, 28 runs (28 atoms, spin-polarised): from 40 min (256 k-points) to 2.0 h (512 k-points) on 32 vCPUs (Intel Xeon), summing to 28 h.", "phonopy, phonon spectrum and thermal properties from given force constants (14 atoms): 2 s on 4 vCPUs (AMD EPYC).", "phonopy, phonon density of states from given force constants (14 atoms): 2 s on 4 vCPUs (AMD EPYC).", "phonopy, phonon dispersion from given force constants (14 atoms): 2 s on 4 vCPUs (AMD EPYC).", "Together these used 973 vCPU-hours."]}}